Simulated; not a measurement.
{"formula": "CdIn4As4Se", "space_group": "R3m", "property": "vacancy", "of": {"defect": "Se vacancy", "charge": 0}, "method": {"name": "r²SCAN+rVV10 supercell, relaxed in a fixed cell", "program": "dft", "known_error": "In 25 pure metals the vacancy's energy was 0.3 eV from the measured one on average and up to 1.1 eV off, and five vacancies other than O's in compounds with a gap were 0.2 to 1.1 eV too low; no alloy or metallic compound was checked, and of magnetic compounds only two oxides, whose O vacancies were 0.3 and 0.9 eV too high."}, "notes": ["It is in a supercell of 70 atoms that repeats every 11.4 Å.", "In the compound the chemical potential of Se is at most its element's, and wherever it is lower, the vacancy costs less by as much.", "Only the neutral defect was calculated, though in a crystal with a gap a charged one may cost less."], "caution": "Some of these results are doubtful; see the notes after them.", "values": {"formation_energy_with_its_atom_put_in_its_element_eV": 2.85, "the_same_with_no_atom_moved_eV": 3.24, "element_as": "trigonal Se (space group P3_121)", "change_of_net_moment_muB": 0.0}, "structure": {"cell": {"a": 4.299, "c": 52.852}, "sites": [["Cd", "3a", 0, 0, 0], ["In", "3a", 0, 0, 0.1983], ["In", "3a", 0, 0, 0.3986], ["In", "3a", 0, 0, 0.5978], ["In", "3a", 0, 0, 0.7984], ["As", "3a", 0, 0, 0.049], ["As", "3a", 0, 0, 0.2484], ["As", "3a", 0, 0, 0.4488], ["As", "3a", 0, 0, 0.8486], ["Se", "3a", 0, 0, 0.6474]], "relaxed_in": "r²SCAN+rVV10", "starting_structure": "a calculated one, made by putting other elements into a structure from the Materials Project or the Crystallography Open Database and relaxing it with the learned potential PET-OMat"}, "ground_state": {"method": "r²SCAN+rVV10", "program": "dft", "energy_above_hull_meV_per_atom": 8, "magnetic_order": "none"}, "notes_on_the_results": {"notes": ["In the unrelaxed cell, electrons or holes crowd the bands, for which our own rough estimate has taken 0.40 eV off. Without such corrections, relaxing gains 0.79 eV.", "Relaxing moves the nearest atoms: 1 In by 0.74 Å inwards; 3 Cd by between 0.68 Å inwards and 0.36 Å outwards. The only distance that shortens by 0.4 Å or more, to under 3.6 Å, is Cd–In, from 4.41 to 3.03 Å.", "The crystal's gap in r²SCAN+rVV10 is 0.14 eV, and the vacancy leaves no level deep in it, and no free electrons or holes. Its filled levels lie in the valence band or near it, so any electrons that it frees lie that low, which doesn't rule out a deep donor.", "A learned potential (PET-OMat) gave DFT its first guess. It also pushed the atoms around this vacancy to look for other minima, and the lowest that it reached in that way led DFT to the same energy as another starting structure. From the undistorted crystal, DFT reached the same energy.", "The remaining notes are on the crystal's structure and ground state.", "In r²SCAN+rVV10, a gap as narrow as this crystal's is often half the real one, or less."]}, "run_times": {"this_property": ["The learned potential PET-OMat, relaxations of a supercell with a vacancy (69 atoms, 1 defect position): 67 s on 16 vCPUs (AMD EPYC).", "r²SCAN+rVV10 relaxation in a fixed cell, 3 runs (8 k-points, 5 steps): from 92 s (70 atoms) to 1.8 min (69 atoms) on 16 vCPUs (AMD EPYC), summing to 4.9 min.", "r²SCAN+rVV10 single point, 5 runs (69 atoms): from 97 s (8 k-points, spin-polarised) to 2.4 min (24 k-points) on 16 vCPUs (AMD EPYC), summing to 9.2 min.", "r²SCAN+rVV10 single point, 2 runs (10 atoms): 26 s (56 k-points) and 71 s (168 k-points) on 4 vCPUs (Intel Xeon 6975P-C).", "r²SCAN+rVV10 single point, 2 runs (69 atoms, 8 k-points): 77 s and 1.9 min (spin-polarised) on 16 vCPUs.", "r²SCAN+rVV10 single point (69 atoms, 8 k-points, spin-polarised): 6 s on one H100 GPU.", "r²SCAN+rVV10 relaxation in a fixed cell (69 atoms, 8 k-points, 14 steps): 4.2 min on 16 vCPUs (AMD EPYC).", "Together these used 6.1 vCPU-hours and 6 s of an H100.", "Its runs, timed or not, include those on the perfect crystal, but not any shared ones behind its element's energy."]}}